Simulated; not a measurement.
{"formula": "La3YO6", "space_group": "R-3", "property": "point defect", "of": {"defect": "interstitial H"}, "method": {"name": "HSE06 supercell at one k-point, with the atoms held where r²SCAN left them after a search in PBEsol, and corrected for its size", "program": "VASP 6.6.1, with our DFT code for the band gap and the permittivities, and pydefect 0.10.1 for the correction", "known_error": "Hydrogen's levels were 0.09 eV from measured ones on average in eight semiconductors, though in wide gaps it came out deep where a shallow state is also seen."}, "notes": ["Charges from +1 to −1 were calculated, in a supercell of 60 atoms whose images lie 10.1 Å apart. There, at one mean-value k-point, away from Γ, VASP relaxed twelve defect structures with PBEsol, and then, with r²SCAN, the best at each charge that the defect held. A relaxation stops, often at its first step in the second functional, once it is predicted to gain under 4 meV more in the first or 8 meV in the second, and that gain is counted. One that runs out of steps may have up to 50 meV left. The size correction (after Kumagai and Oba) uses a static permittivity of 14.9 to 16.6 by axis.", "Only its likeliest places were calculated, so a lower one may have been missed. Only the nearest neighbours are listed, so longer bonds may be left out.", "The remaining notes are on the crystal's structure and ground state.", "The gap in r²SCAN is typically 20 to 30% too narrow, by our tests."], "caution": "Some of these results are doubtful; see the notes after them.", "structure": {"cell": {"a": 10.145, "c": 11.787}, "sites": [["La", "18f", 0.0384, 0.2661, 0.2089], ["Y", "3a", 0, 0, 0], ["Y", "3b", 0, 0, 0.5], ["O", "18f", 0.0274, 0.1845, 0.8776], ["O", "18f", 0.0303, 0.2121, 0.4056]], "relaxed_in": "r²SCAN", "starting_structure": "a calculated one from the Alexandria database"}, "values": {"host_band_gap_eV": 5.38, "stable_charges": [1, -1], "transition_levels": [{"charges": "+1/-1", "above_valence_band_eV": 3.4, "below_conduction_band_eV": 1.99}]}, "ground_state": {"method": "r²SCAN", "program": "our DFT code", "energy_above_hull_meV_per_atom": 4, "magnetic_order": "none"}, "notes_on_the_results": {"notes": ["VASP then ran HSE06 on four of the defect's structures and on the perfect cell, with the atoms held. Those are the states that were stable in r²SCAN or might become so, and the hybrid hasn't tested any other charge. The valence-band top is the perfect cell's highest level, moved by r²SCAN's step from its k-point to the true top, and the gap of 5.4 eV is HSE06's by our DFT code.", "As the Fermi level rises through the gap, the defect's charge goes from +1 to −1. (+1/−1) lies 3.40 eV above the valence-band top and 1.99 eV below the conduction-band bottom. It takes more than one electron at once (negative U), and there the charge 0 lies 1.46 eV higher.", "Counting from the valence-band top, the study from r²SCAN's energies, in the same gap, has (+1/−1) at 3.27 eV.", "At a charge of +1, it has 1 O at 0.97 Å. At a charge of −1, it has 1 Y at 2.30 Å, 3 La at 2.55 Å and 6 O at 2.61 to 2.76 Å.", "Much of the conduction-band bottom lies on La, whose 4f levels r²SCAN misplaces, so the defect's levels are less sure than usual.", "HSE06 often makes so wide a gap too narrow, by a few tenths of an eV or, in the widest, by over 2 eV, so levels may lie further from one edge or both than is given, and one just inside the true gap may be missed.", "The remaining notes are on the crystal's structure and ground state.", "Learned potentials relaxed some other structures of this formula and put them higher, and DFT didn't calculate them, so one may still be lower."]}, "run_times": {"this_property": ["Our DFT code, r²SCAN single point (20 atoms, 32 k-points): 11 s on 4 vCPUs (Intel Xeon 6975P-C).", "Our DFT code, HSE06 single point with band energies (20 atoms, 3×3×3 k-mesh, bands at 1 k-point): 72 s on 16 vCPUs (AMD EPYC).", "Our DFT code, r²SCAN single point with band energies (20 atoms, 54 k-points, bands at 4 k-points): 6 s on 16 vCPUs (AMD EPYC).", "Our DFT code, r²SCAN DFPT Γ-point phonons, permittivity and Born charges with their ground state (20 atoms, 32 k-points, further k-points of its own for the field's response): 32 s on 16 vCPUs (AMD EPYC).", "pydefect, finite-size charge corrections, 22 runs: 2 to 4 s each on 4 vCPUs (AMD EPYC), summing to 49 s.", "Its runs, timed or not, include those on the perfect crystal, and the semilocal search for the defect's structures."]}}